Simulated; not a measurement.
{"formula": "Ir2S3", "space_group": "Pbcn", "property": "relaxed structure and ground state", "method": {"name": "revPBE", "program": "dft", "in_general": "The crystal is relaxed with density functional theory in a plane-wave PAW code, using revPBE, a GGA functional, with spin. DFT starts from a learned potential's guess (PET-MAD or PET-OMat) where that lies near the starting structure, and from the starting structure too where the guess goes far. A few collinear magnetic orders are tried wherever a moment survives, and the relaxation keeps the starting symmetry unless such an order lowers it. All this is at 0 K, for perfectly ordered crystals, without zero-point energy, spin–orbit coupling, a Hubbard U or long-range dispersion forces."}, "values": {"volume_Å3_per_atom": 16.2, "density_g_per_cm3": 9.85, "formation_energy_eV_per_atom": -0.277, "band_gap_eV": 0.74, "least_direct_gap_eV": 0.78, "magnetic_order": "none"}, "structure": {"cell": {"a": 8.567, "b": 6.083, "c": 6.216}, "sites": [["Ir", "8d", 0.1079, 0.2492, 0.0296], ["S", "4c", 0, 0.5442, 0.25], ["S", "8d", 0.1498, 0.1094, 0.3909]], "relaxed_in": "revPBE", "starting_structure": "a calculated one from the Materials Project", "before_relaxation": {"space_group": "Pbcn", "cell": {"a": 8.514, "b": 6.04, "c": 6.175}, "sites": [["Ir", "8d", 0.108, 0.2492, 0.0296], ["S", "4c", 0, 0.5447, 0.25], ["S", "8d", 0.1501, 0.1094, 0.3911]]}}, "notes_on_the_results": {"notes": ["Relaxed Ir₂S₃: space group Pbcn, 20 atoms in the primitive cell, 16.20 Å³ per atom, 9.85 g/cm³", "Neighbours: Ir has 6 S at 2.34 to 2.44 Å [IrS₆ octahedron, angles 78 to 109°]. S1 has 4 Ir (2 at 2.34 and 2 at 2.44 Å). S2 has 4 Ir at 2.37 to 2.43 Å. The shortest Ir–Ir distance is 3.30 Å.", "Formation energy: −0.277 eV per atom, from fcc Ir (space group Fm-3m) and orthorhombic S₈ (space group Fddd).", "Magnetism: no moments survive from a start with parallel spins.", "Band gap (revPBE): 0.74 eV, indirect, from Γ to a point near k = (0, 0.24, 0). At their nearest, the two edges' k-points lie 0.25 Å⁻¹ apart. The least direct gap is 0.78 eV, at Γ. Here k is in the reciprocal axes of the conventional cell."]}, "run_times": {"this_calculation": ["revPBE single point, 3 runs (20 atoms): from 14 s (120 k-points) to 22 s (36 k-points, spin-polarised) on 4 vCPUs (AMD EPYC), summing to 56 s.", "revPBE relaxation (20 atoms, 72 k-points, 6 steps): 13 s on 16 vCPUs (AMD EPYC).", "revPBE single point with band energies (20 atoms, 72 k-points, bands at 103 k-points): 20 s on 16 vCPUs (Intel Xeon).", "revPBE single point with band energies (20 atoms, 72 k-points, bands at 11 k-points): 12 s on 4 vCPUs (AMD EPYC).", "Together these used 13 vCPU-minutes."]}}